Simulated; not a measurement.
{"formula": "Sr2BiNiO6", "space_group": "P2_1/c", "property": "relaxed structure and formation energy", "method": {"name": "r²SCAN+U (U = 2.4 eV on Ni)", "program": "dft", "known_error": "On oxides and halides with a U in our tests, it missed measured formation enthalpies by 0.03 eV per atom and volumes by 1% on average. Its competing phases and elements may have used any of our builds. Put on one zero, their energies agreed within 0.13 meV per atom in nine of ten, but about one magnetic run in fifty ended in another state."}, "notes": ["A learned potential took the relaxation's first steps, and DFT finished it. No distortion of lower symmetry was looked for, except any that an order of spins or orbitals brings, so the crystal may be unstable against one.", "The values with spin–orbit coupling rest on a further run, with no atom moved and the spins started along c. All the others leave it out. In our tests on four compounds of Pb, formation energies lay 0.12 eV per atom below measured enthalpies on average without the coupling, and 0.03 below with it.", "The hull is built from a list of measured and predicted phases of these elements, in the same method. Most of those were relaxed by a learned potential and then loosely by DFT, which in a few left the potential's cell as it was.", "The energies of the metals with a U, and of O₂, F₂ and Cl₂, each have a shift that is fitted to measured formation enthalpies.", "A label such as O1 counts that element's sites, in the structure's order.", "The formation energy is relative to fcc Sr (ferromagnetic in r²SCAN, unlike the real metal; the moments lower that metal by about 8 meV per Sr atom), rhombohedral Bi, Ni's fitted energy and O₂'s fitted energy.", "r²SCAN+U can choose the wrong magnetic order, or give one to a crystal that really has none."], "caution": "Some of these results are doubtful; see the notes after them.", "structure": {"cell": {"a": 5.609, "b": 5.583, "c": 9.873, "beta": 123.05}, "sites": [["Sr", "4e", 0.2645, 0.0285, 0.7538], ["Bi", "2a", 0, 0, 0], ["Ni", "2d", 0.5, 0, 0.5], ["O", "4e", 0.1843, 0.0053, 0.2464], ["O", "4e", 0.2651, 0.7047, 0.0365], ["O", "4e", 0.3323, 0.2264, 0.0347]], "relaxed_in": "r²SCAN+U (U = 2.4 eV on Ni)", "before_relaxation": {"source": "a calculated one from the Alexandria database", "space_group": "P2_1/c", "cell": {"a": 5.758, "b": 5.74, "c": 9.966, "beta": 123.95}, "sites": [["Sr", "4e", 0.2644, 0.0331, 0.7537], ["Bi", "2a", 0, 0, 0], ["Ni", "2d", 0.5, 0, 0.5], ["O", "4e", 0.1742, 0.0175, 0.2523], ["O", "4e", 0.2731, 0.7106, 0.0443], ["O", "4e", 0.3347, 0.2272, 0.0419]]}}, "values": {"formation_energy_eV_per_atom": -1.936, "energy_above_hull_meV_per_atom": 57, "band_gap_eV": 0.0, "states_at_fermi_level_per_eV_per_atom": 0.02, "unenhanced_sommerfeld_coefficient_mJ_per_K2_per_mol_of_atoms": 0.05, "density_g_per_cm3": 6.91, "volume_Å3_per_atom": 12.96, "magnetic_order": "ferromagnetic", "kind_of_order_is_decided_in_this_method": true, "net_moment_μB_per_formula_unit": 1.0, "formation_energy_with_spin_orbit_eV_per_atom": -1.89, "band_gap_with_spin_orbit_eV": 0.0, "states_at_fermi_level_with_spin_orbit_per_eV_per_atom": 0.02, "dimensions_of_bonding": 3, "is_polar": false, "nearest_neighbours_Å": {"Ni–O": 1.92, "Bi–O": 2.06, "Sr–O": 2.51}, "neighbours": {"Sr": "10 O at 2.51 to 3.10 Å [1 more O at 3.32 Å]", "Bi": "6 O (2 at 2.06 and 4 at 2.12 Å) [BiO₆ octahedron]", "Ni": "6 O (4 at 1.92 and 2 at 2.14 Å) [NiO₆ octahedron, uneven bonds]", "O1": "1 Bi at 2.06 Å, 1 Ni at 2.14 Å (Bi–O–Ni 161°) and 4 Sr (2 at 2.52 to 2.64 and 2 at 3.01 to 3.10 Å)", "O2": "1 Ni at 1.92 Å, 1 Bi at 2.12 Å (Ni–O–Bi 157°) and 3 Sr (1 at 2.51, 1 at 2.74 and 1 at 2.95 Å)", "O3": "1 Ni at 1.92 Å, 1 Bi at 2.12 Å (Ni–O–Bi 157°) and 3 Sr (1 at 2.52, 1 at 2.76 and 1 at 2.81 Å)"}, "shortest_distances_of_other_pairs_Å": {"Sr–Ni": 3.33, "Sr–Bi": 3.37, "Sr–Sr": 3.87, "Bi–Ni": 3.96}, "lowest_mixture_of_other_formulas": [{"formula": "Sr4Bi2O9", "space_group": "P2_1/c", "share_of_atoms": 0.375, "formation_energy_eV_per_atom": -2.295, "structure_is_by_analogy": true}, {"formula": "Sr2Bi2O7", "space_group": "Imma", "share_of_atoms": 0.275, "formation_energy_eV_per_atom": -1.969, "structure_is_by_analogy": true}, {"formula": "SrNiO3", "space_group": "Pnma", "share_of_atoms": 0.25, "formation_energy_eV_per_atom": -1.87, "structure_is_from": "our own calculations"}, {"formula": "NiO", "space_group": "Fm-3m", "share_of_atoms": 0.1, "formation_energy_eV_per_atom": -1.234, "structure_is_from": "the Materials Project"}], "energy_above_that_mixture_meV_per_atom": 57}, "notes_on_the_results": {"notes": ["The states at the Fermi level are averaged over about 0.1 eV. Its bands overlap so little that this average may be what gives it most of them, so they and the Sommerfeld coefficient are only rough.", "Through its 10 O, Sr shares faces with 2 Sr, 2 Bi and 2 Ni, edges with 4 Sr, 2 Bi and 2 Ni, and corners with 8 Sr. Through its 6 O, Bi shares faces with 4 Sr, edges with 4 Sr, and corners with 6 Ni. Through its 6 O, Ni shares faces with 4 Sr, edges with 4 Sr, and corners with 6 Bi.", "Another structure of this formula, one from the Materials Project in space group Fm-3m, lies 30 meV per atom above the crystal.", "The gap depends on the magnetic order: on the k-points of the final runs in r²SCAN+U, an order with opposed spins at +6.9 meV per Ni has a gap of about 0.6 eV, where the given order has none.", "Occupations of the d shells' natural orbitals, out of 1 for each spin, with U = 2.4 eV on Ni: Ni, majority 1.00 × 3, 0.96, 0.68 and minority 1.00 × 2, 0.99, 0.31, 0.19.", "The electrons with a U may settle in several states, and this is the lowest that a search found in this cell.", "It has no gap, as the valence and conduction bands overlap, by at least 0.05 eV.", "With spin–orbit coupling it has no gap, as the valence and conduction bands, of both spins together, overlap by at least 0.05 eV. Without it there is none, as they overlap by at least 0.05 eV. The two overlaps come from different k-points, so a change in them needn't all be the coupling's.", "The crystal comes out as a metal with its U, which suits insulators: a U favours moments, and an order of charges or orbitals that would open a gap can be missed."]}, "run_times": {"relaxation_and_ground_state": ["The learned potential PET-OMat, first guess at the structure, which DFT may not use (20 atoms): 9 s on 4 vCPUs (AMD EPYC).", "r²SCAN+U single point, 7 runs (20 atoms): from 15 s (24 k-points, spin-polarised, light settings) to 37 s (36 k-points, spin-polarised) on 4 vCPUs (AMD EPYC), summing to 2.9 min.", "r²SCAN+U single point, 16 runs (spin-polarised): from 12 s (20 atoms, 96 k-points, light settings) to 2.8 min (40 atoms, 192 k-points) on 16 vCPUs (AMD EPYC), summing to 12 min.", "r²SCAN+U search for the lowest filling of the orbitals, 3 runs (20 atoms, spin-polarised, light settings): from 21 s (12 k-points) to 4.1 min (8 k-points) on 4 vCPUs (AMD EPYC), summing to 5.4 min.", "r²SCAN+U relaxation, 4 runs (spin-polarised): from 44 s (20 atoms, 150 k-points, 8 steps) to 63 s (40 atoms, 40 k-points, 5 steps) on 16 vCPUs (AMD EPYC), summing to 3.6 min.", "r²SCAN+U single point with band energies, 3 runs (20 atoms, 384 k-points, spin-polarised): from 31 s (bands at 14 k-points) to 53 s (bands at 226 k-points) on 16 vCPUs (AMD EPYC), summing to 2.0 min.", "r²SCAN+U single point with density of states (20 atoms, 72 k-points, 576-point k-mesh for the density of states, spin-polarised): 26 s on 16 vCPUs (AMD EPYC).", "r²SCAN+U+SOC single point with density of states (20 atoms, 72 k-points, 576-point k-mesh for the density of states): 2.1 min on 16 vCPUs (AMD EPYC).", "r²SCAN+U+SOC single point with band energies (20 atoms, 72 k-points, bands at 20 k-points): 50 s on 16 vCPUs (AMD EPYC).", "Together these used 6.1 vCPU-hours."]}}